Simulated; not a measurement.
{"formula": "Tl3Np2TiS6", "space_group": "C2/m", "property": "relaxed structure and formation energy", "method": {"name": "r²SCAN", "program": "dft", "known_error": "On compounds of Pa to Cm in our tests, with or without rVV10, it missed over 50 measured formation enthalpies by 0.07 to 0.08 eV per atom and 147 volumes by 2.2% on average."}, "notes": ["A learned potential took the relaxation's first steps, and DFT finished it. No distortion of lower symmetry was looked for, except any that an order of spins or orbitals brings, so the crystal may be unstable against one.", "The values with spin–orbit coupling rest on a further run, with no atom moved and the spins started along c. All the others leave it out. With Pa to Cm we haven't tested the coupling's effect on the formation energy against measurement, and it can differ much between functionals and between programs.", "The hull is built from a list of measured and predicted phases of these elements, in the same method. Most of those were relaxed by a learned potential and then loosely by DFT, which in a few left the potential's cell as it was.", "In our tests the cohesive energies of 22 transition metals missed by 0.4 eV per atom on average, and a compound carries its elements' errors in proportion.", "In our tests the cohesive energies of Th to Cm missed by up to 1 eV per atom.", "Without spin–orbit coupling, which lowers free atoms of Tl, Pb, Bi and Po, the cohesive energy is too high.", "A label such as Tl1 counts that element's sites, in the structure's order.", "Our list of phases has no other structure of this formula, so none was compared.", "A partly filled 5f shell has several states in r²SCAN, and a calculation can end in one that is up to 0.1 eV per atom above the lowest, with another gap and another ranking of the magnetic orders.", "The moments on neptunium are the spins alone, without the orbital moment, which opposes the spin and is usually as large or larger. The real moments on neptunium, and their order, may be quite different, or they may vanish.", "Neptunium has no stable isotope, so this crystal is radioactive.", "Its two gaps alone don't show whether spin–orbit coupling has inverted the bands.", "With spin–orbit coupling a gap in r²SCAN is usually too narrow, unless the bands are inverted, so it needn't be nearer the real one than the gap without.", "r²SCAN can choose the wrong magnetic order, or give one to a crystal that really has none."], "caution": "Some of these results are doubtful; see the notes after them.", "structure": {"cell": {"a": 6.92, "b": 11.859, "c": 7.808, "beta": 106.28}, "sites": [["Tl", "2a", 0, 0, 0], ["Tl", "4g", 0, 0.3309, 0], ["Np", "4h", 0, 0.1694, 0.5], ["Ti", "2d", 0, 0.5, 0.5], ["S", "4i", 0.2611, 0, 0.6962], ["S", "8j", 0.221, 0.3452, 0.6951]], "relaxed_in": "r²SCAN", "before_relaxation": {"source": "a calculated one from the Alexandria database", "left_out_as_compressed": true, "compared_with": "the relaxed cell, which is over 3% larger"}}, "values": {"formation_energy_eV_per_atom": -1.388, "energy_above_hull_meV_per_atom": 43, "cohesive_energy_eV_per_atom": 4.5, "band_gap_eV": 0.28, "gap_is_direct": false, "least_direct_gap_eV": 0.39, "density_g_per_cm3": 7.17, "volume_Å3_per_atom": 25.63, "magnetic_order": "ferromagnetic", "kind_of_order_is_decided_in_this_method": false, "net_moment_μB_per_formula_unit": 9.0, "formation_energy_with_spin_orbit_eV_per_atom": -1.322, "band_gap_with_spin_orbit_eV": 0.15, "dimensions_of_bonding": 3, "is_polar": false, "nearest_neighbours_Å": {"Ti–S": 2.55, "Np–S": 2.77, "Tl–S": 3.17}, "neighbours": {"Tl1": "6 S (4 at 3.19 and 2 at 3.36 Å)", "Tl2": "6 S (2 at 3.17, 2 at 3.19 and 2 at 3.34 Å)", "Np": "6 S (2 at 2.77, 2 at 2.78 and 2 at 2.84 Å) [NpS₆ octahedron, angles 79 to 96°]", "Ti": "6 S (2 at 2.55 and 4 at 2.59 Å) [TiS₆ octahedron]", "S1": "1 Ti at 2.55 Å, 2 Np at 2.84 Å and 3 Tl (2 at 3.19 and 1 at 3.36 Å)", "S2": "1 Ti at 2.59 Å, 2 Np at 2.77 and 2.78 Å and 3 Tl (1 at 3.17, 1 at 3.19 and 1 at 3.34 Å)"}, "shortest_distances_of_other_pairs_Å": {"Np–Ti": 3.92, "Tl–Tl": 3.92, "Np–Np": 3.95}, "lowest_mixture_of_other_formulas": [{"formula": "Tl4TiS4", "space_group": "P2_1/c", "share_of_atoms": 0.469, "formation_energy_eV_per_atom": -0.853, "structure_is_from": "the Materials Project"}, {"formula": "Np2S3", "space_group": "Pnma", "share_of_atoms": 0.417, "formation_energy_eV_per_atom": -2.181, "structure_is_from": "the Materials Project"}, {"formula": "TlTi6S8", "space_group": "P-3", "share_of_atoms": 0.078, "formation_energy_eV_per_atom": -1.566, "structure_is_by_analogy": true}, {"formula": "Tl", "share_of_atoms": 0.036}], "energy_above_that_mixture_meV_per_atom": 43}, "notes_on_the_results": {"notes": ["Through its 6 S, each Tl shares edges with 6 Tl, 4 Np and 2 Ti, and corners with 4 Np and 2 Ti. Through its 6 S, Np shares edges with 6 Tl, 3 Np and 3 Ti, and corners with 6 Tl. Through its 6 S, Ti shares edges with 6 Tl and 6 Np, and corners with 6 Tl.", "The formation energy is relative to hcp Tl, α-Np, ω-Ti (lower in r²SCAN than its usual form) and orthorhombic S₈.", "The magnetic order is undecided, since the lowest states are too close to rank with confidence.", "The band gap is indirect, from the zone-boundary point k = (0, 0, 0.5) to the zone-boundary point k = (0.5, 0.5, 0). Both edges of the gap belong to the majority spin. The least direct gap within one spin lies at a point near k = (0.67, 0, −0.55). r²SCAN puts the filled 5f levels of neptunium too high and the empty ones too low, so the real gap may be much wider than r²SCAN's. Here k is in the reciprocal axes of the conventional cell."]}, "run_times": {"relaxation_and_ground_state": ["The learned potential PET-OMat, first guess at the structure, which DFT may not use (12 atoms): 12 s on 4 vCPUs (AMD EPYC).", "r²SCAN single point, 8 runs (12 atoms, spin-polarised): from 23 s to 42 s (both of those: 45 k-points, light settings) on 4 vCPUs (AMD EPYC), summing to 3.9 min.", "r²SCAN single point, 13 runs (spin-polarised): from 11 s (24 atoms, 30 k-points, light settings) to 1.7 min (48 atoms, 15 k-points, light settings) on 16 vCPUs, summing to 11 min.", "r²SCAN relaxation, 3 runs (spin-polarised): from 2.1 min (12 atoms, 160 k-points, 2 steps) to 7.6 min (24 atoms, 40 k-points, 7 steps) on 16 vCPUs, summing to 12 min.", "r²SCAN relaxation (24 atoms, 80 k-points, spin-polarised, 2 steps): 3.0 min on 32 vCPUs (AMD EPYC).", "r²SCAN relaxation, with its SCF unconverged, 2 runs (24 atoms, spin-polarised): 71 s (40 k-points) and 3.7 min (80 k-points) on 16 vCPUs.", "r²SCAN single point with band energies, 5 runs (12 atoms, spin-polarised): from 34 s (45 k-points, bands at 17 k-points) to 2.0 min (160 k-points, bands at 115 k-points) on 16 vCPUs, summing to 4.9 min.", "r²SCAN+SOC single point with band energies, 2 runs (12 atoms, 45 k-points): 1.9 min (bands at 17 k-points) and 4.1 min (with a search for the band edges over many further k-points) on 16 vCPUs (AMD EPYC).", "Together these used 12 vCPU-hours."]}}